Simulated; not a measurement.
{"formula": "Fr2NiCl4", "space_group": "I4/mmm", "property": "magnetic ordering temperature, exchange couplings and magnons", "method": {"name": "r²SCAN+U+rVV10 (U = 2.4 eV on Ni) fit to collinear orders' energies, with a classical Monte Carlo", "program": "The DFT code and UppASD 6.0.2", "known_error": "On oxides and fluorides with a U it was mostly too low, and came within a quarter of the measured ordering temperature for 7 of 9 in our first test but only 1 of 11 in a second, where it gave 0.1 to 2 times the measured one, and it was far too high for a ferromagnetic iodide."}, "notes": ["The couplings are from the energies of collinear orders, with the relaxed crystal held. 12 runs were made, in cells of up to 28 atoms. The k-meshes have 12 to 32 points.", "The Curie–Weiss temperature is much rougher than an ordering temperature, and can have the wrong sign where couplings compete.", "A coupling's neighbours are the number of such pairs that an atom of its first site has, on average.", "With the same couplings, quantum spins S would have mean-field and Curie–Weiss temperatures (S + 1)/S times as large as these classical ones.", "With a U the couplings and magnons may still be too strong. Classical spins order too low, which can hide that in the temperature.", "The values leave out spin–orbit coupling.", "The remaining notes are on the crystal's structure and ground state.", "Nearly all the compounds of Fr from which the hull is built are copies of like elements' compounds, so a missing competing phase is likelier than usual.", "In our tests on five chlorides and bromides, the gap in r²SCAN with a U was up to 1.5 eV too narrow.", "r²SCAN+U+rVV10 can choose the wrong magnetic order, or give one to a crystal that really has none."], "caution": "Some of these results are doubtful; see the notes after them.", "structure": {"cell": {"a": 5.025, "c": 16.814}, "sites": [["Fr", "4e", 0, 0, 0.3533], ["Ni", "2a", 0, 0, 0], ["Cl", "4c", 0, 0.5, 0], ["Cl", "4e", 0, 0, 0.1409]], "relaxed_in": "r²SCAN+U+rVV10 (U = 2.4 eV on Ni)", "starting_structure": "a guess, made by putting other elements into another crystal's structure, with its cell estimated from like compounds, by learned potentials and a fit to DFT's volumes"}, "values": {"neel_temperature_K": 121, "mean_field_temperature_K": 298, "curie_weiss_temperature_K": -315, "model_keeps_the_order": true, "magnon_bandwidth_meV": 77, "fastest_magnon_speed_km_per_s": 41, "mean_spins_with_what_they_induce_μB": {"Ni": 2.0}, "chief_couplings": [{"pair": "Ni–Ni", "distance_Å": 5.03, "neighbours": 4, "spins": "opposed", "J_meV": -19.8}, {"pair": "Ni–Ni", "distance_Å": 7.11, "neighbours": 4, "spins": "parallel", "J_meV": -0.6}]}, "ground_state": {"method": "r²SCAN+U+rVV10", "program": "dft", "energy_above_hull_meV_per_atom": 41, "magnetic_order": "antiferromagnetic"}, "notes_on_the_results": {"notes": ["They are fitted to E = −Σ J e·e over pairs of unit vectors, so a positive J favours parallel spins. There are 3 couplings, out to 9.1 Å, which take in those of longer bonds. Of the couplings, 1 is too small to tell from none, and taken as none. The fit misses the energies by 0.26 meV per spin, where those energies span 79 meV per spin.", "All of one atom's couplings add up to: Ni +76.9 meV. In such a sum each counts as positive where it favours this order. In the model, parallel spins lie 79 meV per spin above this order, with the structure held.", "In the model this order is stable against every small turn, so no spiral, canting or other order lies lower.", "In one direction its order has next to no stiffness, since its layers or chains are hardly coupled or since couplings cancel, and a lone layer or chain of such spins never quite orders. So the Monte Carlo's figure is only an estimate: the temperature at which the order spreads across the finite sample that was simulated, or across one of its layers. Whether and where the real crystal orders would depend on its anisotropy and on quantum fluctuations, which are left out.", "The magnons are from linear spin-wave theory without anisotropy. The long waves' speed in the slowest direction couldn't be settled."]}, "run_times": {"this_property": ["r²SCAN+U+rVV10 single point, 6 runs (14 atoms, spin-polarised): from 77 s (32 k-points) to 3.0 min (25 k-points) on 4 vCPUs (Intel Xeon), summing to 11 min.", "r²SCAN+U+rVV10 single point, 6 runs (28 atoms, spin-polarised): from 56 s to 2.2 min (both of those: 12 k-points) on 16 vCPUs (Intel Xeon), summing to 9.2 min.", "UppASD, classical Heisenberg Monte Carlo temperature scan with the model's ground state and spin waves (2 spins and 8 couplings per cell, supercells of some thousands of spins): 58 s on 16 vCPUs (AMD EPYC).", "Together these used 3.5 vCPU-hours."]}}